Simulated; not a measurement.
{"formula": "Cs2LiVSe4", "space_group": "Fddd", "property": "relaxed structure and formation energy", "method": {"name": "r²SCAN+rVV10", "program": "dft"}, "notes": ["A learned potential took the relaxation's first steps, and DFT finished it. No distortion of lower symmetry was looked for, except any that an order of spins or orbitals brings, so the crystal may be unstable against one.", "The hull is built from a list of measured and predicted phases of these elements, in the same method. Most of those were relaxed by a learned potential and then loosely by DFT, which in a few left the potential's cell as it was.", "In our tests the cohesive energies of 22 transition metals missed by 0.4 eV per atom on average, and a compound carries its elements' errors in proportion.", "The formation energy is relative to bcc Cs, bcc Li, bcc V and trigonal Se.", "Our list of phases has no other structure of this formula, so none was compared.", "The gap in r²SCAN+rVV10 is typically 20 to 30% too narrow, by our tests."], "structure": {"origin_choice": 2, "cell": {"a": 6.015, "b": 13.894, "c": 24.967}, "sites": [["Cs", "16g", 0.125, 0.125, 0.3014], ["Li", "8a", 0.125, 0.125, 0.125], ["V", "8b", 0.125, 0.125, 0.625], ["Se", "32h", 0.0963, 0.2804, 0.8229]], "relaxed_in": "r²SCAN+rVV10", "before_relaxation": {"source": "a calculated one from the Alexandria database", "space_group": "Fddd", "origin_choice": 2, "cell": {"a": 6.07, "b": 14.47, "c": 25.756}, "sites": [["Cs", "16g", 0.125, 0.125, 0.3026], ["Li", "8a", 0.125, 0.125, 0.125], ["V", "8b", 0.125, 0.125, 0.625], ["Se", "32h", 0.095, 0.283, 0.8238]]}}, "values": {"formation_energy_eV_per_atom": -1.262, "energy_above_hull_meV_per_atom": 0, "cohesive_energy_eV_per_atom": 3.63, "band_gap_eV": 1.35, "gap_is_direct": true, "least_direct_gap_eV": 1.35, "density_g_per_cm3": 4.07, "volume_Å3_per_atom": 32.6, "magnetic_order": "none", "dimensions_of_bonding": 3, "is_polar": false, "nearest_neighbours_Å": {"V–Se": 2.28, "Li–Se": 2.5, "Cs–Se": 3.6}, "neighbours": {"Cs": "8 Se at 3.60 to 3.88 Å", "Li": "4 Se at 2.50 Å [LiSe₄ tetrahedron, angles 96 to 117°]", "V": "4 Se at 2.28 Å [VSe₄ tetrahedron]", "Se": "1 V at 2.28 Å, 1 Li at 2.50 Å and 4 Cs at 3.60 to 3.88 Å"}, "shortest_distances_of_other_pairs_Å": {"Li–V": 3.01}, "lowest_mixture_of_other_formulas": [{"formula": "Cs3VSe4", "space_group": "Pnma", "share_of_atoms": 0.667, "formation_energy_eV_per_atom": -1.328, "structure_is_from": "Alexandria"}, {"formula": "Li2Se", "space_group": "Fm-3m", "share_of_atoms": 0.156, "formation_energy_eV_per_atom": -1.42, "structure_is_from": "the Materials Project"}, {"formula": "LiV2Se4", "space_group": "C2/m", "share_of_atoms": 0.146, "formation_energy_eV_per_atom": -1.047, "structure_is_by_analogy": true}, {"formula": "Se", "share_of_atoms": 0.031}], "energy_above_that_mixture_meV_per_atom": -2}, "notes_on_the_results": {"notes": ["Through its 4 Se, Li shares edges with 2 V. Through its 4 Se, V shares edges with 2 Li. That count leaves out Cs.", "The relaxed crystal is itself among the listed phases, one from Alexandria.", "No moments survive from a start with parallel spins.", "The band gap is direct, at Γ."], "on_the_method": {"known_error": "On compounds with a large volume per atom in our tests, it missed measured formation enthalpies by 0.06 eV per atom and volumes by 1.7% on average. Its competing phases and elements may have used any of our builds. Put on one zero, their energies agreed within 0.13 meV per atom in nine of ten, but about one magnetic run in fifty ended in another state."}}, "run_times": {"relaxation_and_ground_state": ["The learned potential PET-OMat, first guess at the structure, which DFT may not use (16 atoms): 9 s on 4 vCPUs (AMD EPYC).", "r²SCAN+rVV10 single point (16 atoms, 20 k-points, spin-polarised): 52 s on 4 vCPUs (Intel Xeon).", "r²SCAN+rVV10 single point (16 atoms, 80 k-points): 11 s on 16 vCPUs (Intel Xeon).", "r²SCAN+rVV10 relaxation (16 atoms, 20 k-points, 6 steps): 14 s on 16 vCPUs (Intel Xeon).", "r²SCAN+rVV10 single point with band energies, 3 runs (16 atoms, 20 k-points): from 8 s (bands at 15 k-points) to 11 s (bands at 27 k-points) on 16 vCPUs, summing to 29 s.", "Together these used 18 vCPU-minutes."]}}